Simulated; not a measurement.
{"property": "formation energy and charge levels of a defect in a 2D semiconductor or insulator", "host": "monolayer MoS₂ (2H) under 4% biaxial tension", "formula": "MoS2", "defect": "an adatom of F", "symbol": "F_ad", "series": ["Adatoms on monolayer MoS₂ under 4% biaxial tension, with what is put in changing", "F_ad in monolayer MoS₂, with the biaxial strain changing"], "method": "Plane-wave PAW DFT in our DFT code, on a free-standing monolayer that repeats only in its plane, with no symmetry and no vibrations. r²SCAN+rVV10 made 90 rough relaxations in a cell of 48 sites at one k-point, from different sites, remade bonds, random moves and net spins, and from the lowest neutral shapes among 120 relaxations in the learned potential PET-MAD and in another. r²SCAN+rVV10 relaxed the lowest few at each charge in the main cell of 108 sites at Γ, and HSE06, which has no dispersion here, relaxed the lowest few of those, and each charge's shape at the next. r²SCAN+rVV10 also tried HSE06's lowest. rev-vdW-DF2 relaxed only r²SCAN+rVV10's lowest, or failing that HSE06's. Each of these three functionals has its own lattice, which is strained and held. Forces were brought under 0.025 eV/Å. The charges from −2 to +2 were tried. The screened hybrid is a single point on HSE06's structure. It is r²SCAN with a share of exact exchange that follows the sheet's calculated screening, from 5% at short range to 100% at long range. Spin–orbit coupling is only in the values that name it, which are single points with any moment along the normal. Each listed charge's lowest state in the main cell was tested by our DFT code's search for lower electronic states. A charged cell is corrected to a lone defect by our own form of the dielectric-slab correction (after Komsa and others, Phys. Rev. X 4, 031044), with r²SCAN+rVV10's static polarisabilities and the far atoms' potentials.", "lab_check_and_known_error": "This kind missed its lab check for levels, sites and ionisation energies, and passed it for the type of doping. The levels were measured by tunnelling in Mo and W dichalcogenides on substrates, while these sheets are free, and are themselves uncertain by 0.1 to 0.35 eV. With spin–orbit shifts added, HSE06's one-electron levels missed 21 measured depths by 0.30 eV on average (14% of the gap, against a mark of 10%), mostly by being shallower, and ordered 87% of clearly different pairs rightly. Its charge transition levels missed 12 by 0.29 eV (15%), the screened hybrid's by 0.27 (14%), and both ordered only 55% rightly. HSE06 had the measured type of doping in 24 of 26 cases, and the site, shape or spin in 10 of 14, some of them measured on thicker crystals, and two hosts' ionisation energies missed by 3% on average. Before doubtful measurements were set aside those were 25 of 29, 10 of 15 and, for three hosts, 6%. No formation energy was checked against a measurement. In r²SCAN+rVV10, and mostly in Mo and W dichalcogenides, a cell about twice as large moved formation energies and levels by 0.02 eV on average (under 1% of the mean energy or gap), though a shallow carrier's can move by 0.2. In that functional VASP repeated 49 formation energies to 0.02 eV on average (0.7% of their mean size), and 99 levels to under 0.01 eV (0.3% of the gap). In 59 cases from across this kind, a search with three times the starts found an HSE06 state that was over 0.1 eV lower (4% of a typical gap) at 10 of 195 charges, by up to 0.85 eV, though at none in a Mo or W dichalcogenide.", "definitions": "A defect counts as named while its guests stay near their sites and no other atom leaves its own by most of a bond. Other defects of the same atoms, such as swaps, weren't searched in full. Charge transition levels are thermodynamic, between the lowest shapes and spins found at each charge, and include the weakly screened energy of charging a sheet in vacuum. Of the band gaps, only the screened hybrid's and G₀W₀'s have that energy too, so a level just beyond another method's edge (a negative depth) can be inside a free sheet's gap. The screened hybrid's depths can be a few tenths of an eV too large, as its gap is mostly wider than G₀W₀'s and lacks spin–orbit coupling. A substrate or a dielectric would narrow the gap, and make donors and acceptors shallower. A carrier spreads over the cell if its mean weight on the outer half of the atoms is over 60% of that on all. A charge that is only such a carrier isn't counted, and a method that doesn't hold a charge has no value for its levels. A defect that is positive at mid-gap acts as a donor, and one that is negative as an acceptor, while a neutral one may still be a deep trap. There two charges are given where a level lies within 0.1 eV, and a neutral defect's spread carrier counts as given up. The screening length is 2π times the in-plane polarisability. One-electron levels are Kohn–Sham eigenvalues above that method's valence band, aligned by the far atoms with no charge correction. They're among the ten bands on either side of the last filled one, less those that spread over the cell. Without spin or spin–orbit coupling each holds two electrons. HSE06's solid reservoirs have r²SCAN+rVV10's cells, which are scaled to its own minimum unless they hold layers, chains or molecules. In a limit that is rich in one of the host's elements, the monolayer sets the other's, and no further compound is considered. A method in which the monolayer is unstable against its elements has no such limits. Heights count from the bent sheet, and nearest atoms are in Å from the defect's middle, with z along the normal. Moments are Hirshfeld's. A small v is a vacancy.", "notes": ["F_ad(0) is counted, in r²SCAN+rVV10 and the runs that start from it, with another shape. There: One F lies 1.60 Å beyond the sheet's outer plane of atoms, leaning from its nearest atom, with 1 S at 1.78 Å.", "At the charge +2, r²SCAN+rVV10 didn't hold a further hole at the defect.", "At the charge -2, r²SCAN+rVV10 didn't hold a further electron at the defect."], "host_values": {"lattice_constants_Å": {"HSE06": [3.276], "r²SCAN+rVV10": [3.299], "rev-vdW-DF2": [3.297]}, "bonds_in_HSE06_Å": {"Mo–S": [2.42]}, "band_gap_eV": {"HSE06": 1.29, "screened hybrid": 1.76, "r²SCAN+rVV10": 0.88, "rev-vdW-DF2": 0.9, "r²SCAN+rVV10 with spin–orbit coupling": 0.88}, "valence_band_from_the_vacuum_eV": {"HSE06": -6.16, "screened hybrid": -6.36, "r²SCAN+rVV10": -5.9, "rev-vdW-DF2": -5.94, "r²SCAN+rVV10 with spin–orbit coupling": -5.9}, "static_screening_length_in_r²SCAN+rVV10_Å": 46.4, "formation_energy_eV_per_formula_unit": {"HSE06": -2.77, "r²SCAN+rVV10": -2.63, "rev-vdW-DF2": -2.54}}, "formation_energy_when_neutral_eV": {"caution": "Some of these results are doubtful; see the notes after them.", "from F₂ gas": {"HSE06": -0.4, "r²SCAN+rVV10": -0.6, "rev-vdW-DF2": -0.61}, "notes_on_the_results": {"caution": ["A carrier spreads over the cell, so this value depends on the cell's size. In r²SCAN+rVV10 it moves by +0.00 eV from Γ to the zone's boundary. At the charge 0, r²SCAN+rVV10 has another shape or spin than HSE06, and rev-vdW-DF2 starts from that."]}}, "energy_released_as_the_free_neutral_atom_joins_the_sheet_eV": {"HSE06": 1.18, "r²SCAN+rVV10": 1.47, "rev-vdW-DF2": 1.79}, "charge_with_the_Fermi_level_at_mid_gap": {"HSE06": "+1", "screened hybrid": "+1", "r²SCAN+rVV10": "+1 or 0", "rev-vdW-DF2": "0"}, "charges_stable_within_the_gap": {"HSE06": [1, 0], "screened hybrid": [1, 0, -1]}, "charge_transition_levels": [{"transition": "(+1/0)", "caution": "Some of these results are doubtful; see the notes after them.", "from_the_vacuum_eV": {"HSE06": -5.41, "screened hybrid": -5.36, "r²SCAN+rVV10": -5.48, "rev-vdW-DF2": -5.59, "r²SCAN+rVV10 with spin–orbit coupling": -5.48}, "above_the_valence_band_eV": {"HSE06": 0.75, "screened hybrid": 1.01, "r²SCAN+rVV10": 0.42, "rev-vdW-DF2": 0.35, "r²SCAN+rVV10 with spin–orbit coupling": 0.42}, "below_the_conduction_band_eV": {"HSE06": 0.54, "screened hybrid": 0.75, "r²SCAN+rVV10": 0.46, "rev-vdW-DF2": 0.56, "r²SCAN+rVV10 with spin–orbit coupling": 0.46}, "notes_on_the_results": {"caution": ["A carrier spreads over the cell, so this is a shallow, band-like level whose depth is mostly set by the cell's size, above all in the screened hybrid. At the charge 0, r²SCAN+rVV10 has another shape or spin than HSE06, and rev-vdW-DF2 starts from that."]}}, {"transition": "(0/-1)", "caution": "Some of these results are doubtful; see the notes after them.", "from_the_vacuum_eV": {"HSE06": -4.83, "screened hybrid": -5.09, "r²SCAN+rVV10": -5.0, "rev-vdW-DF2": -5.17, "r²SCAN+rVV10 with spin–orbit coupling": -5.0}, "above_the_valence_band_eV": {"HSE06": 1.32, "screened hybrid": 1.27, "r²SCAN+rVV10": 0.9, "rev-vdW-DF2": 0.76, "r²SCAN+rVV10 with spin–orbit coupling": 0.9}, "below_the_conduction_band_eV": {"HSE06": -0.04, "screened hybrid": 0.49, "r²SCAN+rVV10": -0.02, "rev-vdW-DF2": 0.14, "r²SCAN+rVV10 with spin–orbit coupling": -0.03}, "notes_on_the_results": {"caution": ["A carrier spreads over the cell at one of the two charges, so this value depends on the cell's size. In r²SCAN+rVV10 it moves by -0.00 eV from Γ to the zone's boundary. At the charge 0, r²SCAN+rVV10 has another shape or spin than HSE06, and rev-vdW-DF2 starts from that."]}}], "agreement_of_the_methods": "HSE06, r²SCAN+rVV10 and rev-vdW-DF2 agree on the sign of the formation energy from the elements, and span 0.21 eV, or 34% of the largest. HSE06, screened hybrid, r²SCAN+rVV10 and rev-vdW-DF2 disagree on its charge at mid-gap, though a level lies close to there. From the vacuum, the 4 functionals' (+1/0) levels span 0.23 eV, or 18% of HSE06's gap. From the vacuum, the 4 functionals' (0/-1) levels span 0.34 eV, or 26% of HSE06's gap.", "states": [{"charge": 1, "method": "HSE06", "net_spin_μB": 0, "structure": "One F lies 1.38 Å beyond the sheet's outer plane of atoms, in line with a site of S along the normal, with 1 S at 1.58 Å.", "Bader_charges_e": ["F -0.68"], "one_electron_levels_in_the_gap_eV": {"HSE06": [], "r²SCAN+rVV10 with spin–orbit coupling": []}, "charge_correction_eV": 0.71, "nearest_atoms": ["F 0.00 0.00 2.88", "S 0.00 0.00 1.30", "Mo -1.72 0.99 0.01", "Mo 1.72 0.99 0.01", "Mo 0.00 -1.98 0.01", "S -3.32 0.00 1.52", "S -1.66 2.87 1.52", "S 1.66 2.87 1.52", "S -1.65 -2.88 1.52", "S 3.32 0.00 1.52", "S 1.66 -2.88 1.52"]}, {"charge": 0, "method": "HSE06", "net_spin_μB": 1, "structure": "One F lies 1.35 Å beyond the sheet's outer plane of atoms, in line with a site of S along the normal, with 1 S at 1.59 Å.", "largest_moments_μB": ["Mo 0.29", "Mo 0.29", "Mo -0.18", "Mo 0.10", "Mo 0.10", "Mo 0.08", "Mo 0.08"], "Bader_charges_e": ["F -0.68"], "electrons_spread_over_the_cell": 1, "one_electron_levels_in_the_gap_eV": {"HSE06": [], "r²SCAN+rVV10 with spin–orbit coupling": ["0.15: filled"]}, "nearest_atoms": ["F 0.00 0.00 2.85", "S 0.01 -0.01 1.26", "Mo -1.73 1.00 0.01", "Mo -0.01 -2.02 0.01", "Mo 1.74 1.02 0.01", "S -3.32 0.00 1.52", "S -1.66 2.87 1.52", "S 3.33 0.00 1.51", "S 1.66 -2.88 1.51", "S 1.67 2.89 1.52", "S -1.67 -2.89 1.52"], "next_states_found": [{"higher_by_eV": {"HSE06": 0.05}, "net_spin_μB": 1, "structure": "One F lies 1.56 Å beyond the sheet's outer plane of atoms, leaning from its nearest atom, with 1 S at 1.73 Å."}, {"higher_by_eV": {"HSE06": 0.87}, "net_spin_μB": 1, "structure": "One F lies 1.57 Å beyond the sheet's outer plane of atoms, in a hollow, with 3 S at 2.44 Å. No covalent bond's length joins the F to the sheet."}]}, {"charge": -1, "method": "HSE06", "net_spin_μB": 0, "structure": "One F lies 1.61 Å beyond the sheet's outer plane of atoms, in a hollow, with 3 S at 2.46 Å. No covalent bond's length joins the F to the sheet.", "Bader_charges_e": ["F -0.75"], "one_electron_levels_in_the_gap_eV": {"HSE06": [], "r²SCAN+rVV10 with spin–orbit coupling": []}, "charge_correction_eV": 0.82, "nearest_atoms": ["F 0.00 0.00 3.12", "S 1.62 0.93 1.52", "S -1.62 0.93 1.52", "S 0.00 -1.89 1.52", "Mo 0.00 1.87 0.00", "Mo 1.63 -0.95 0.00", "Mo -1.63 -0.95 0.00"]}], "lowest_neutral_shapes_of_the_search": [{"method": "r²SCAN+rVV10, roughly, in the small cell", "above_the_lowest_eV": 0.0, "net_spin_μB": 1, "structure": "One F lies 1.61 Å beyond the sheet's outer plane of atoms, leaning from its nearest atom, with 1 S at 1.79 Å."}, {"method": "r²SCAN+rVV10, roughly, in the small cell", "above_the_lowest_eV": 0.06, "net_spin_μB": 1, "structure": "One F lies 1.36 Å beyond the sheet's outer plane of atoms, in line with a site of S along the normal, with 1 S at 1.61 Å."}, {"method": "r²SCAN+rVV10, roughly, in the small cell", "above_the_lowest_eV": 0.74, "net_spin_μB": 1, "structure": "One F lies 0.96 Å beyond the sheet's outer plane of atoms, in line with a site of Mo along the normal, with 1 Mo at 2.07 Å."}], "run_times": ["r²SCAN+rVV10 single point in our DFT code (48 atoms): 20 s on 4 vCPUs (AMD EPYC).", "r²SCAN+rVV10 rough relaxations of the search, up to eight in turn, in our DFT code, 17 runs (49 atoms): 60 to 2,023 s each on 4 vCPUs (AMD EPYC 9755).", "relaxations with a learned potential, and not DFT (49 atoms): 5 s on one shared H100.", "relaxations with the learned potential PET-MAD, and not DFT (49 atoms): 112 s on 16 vCPUs (AMD EPYC).", "r²SCAN+rVV10 single point in our DFT code, 5 runs (108 to 109 atoms): 31 to 145 s each on 16 vCPUs (AMD EPYC, AMD EPYC 9755).", "r²SCAN+rVV10 relaxation in our DFT code, 10 runs (109 atoms): 82 to 652 s each on 16 vCPUs (AMD EPYC 9755, Intel Xeon 6975P-C).", "HSE06 single point in our DFT code (108 atoms): 15 s on one H200.", "HSE06 relaxation in our DFT code, 6 runs (109 atoms): 14 to 29 s each on one H100.", "HSE06 search for a lower electronic state in our DFT code, 4 runs (109 atoms): 44 to 66 s each on one H100.", "r²SCAN+rVV10 search for a lower electronic state in our DFT code, 4 runs (109 atoms): 367 to 926 s each on 16 vCPUs (AMD EPYC 9755, Intel Xeon 6975P-C, Intel Xeon Platinum 8488C).", "screened hybrid single point in our DFT code (108 atoms): 25 s on one H200.", "screened hybrid single point with a search for a lower electronic state in our DFT code, 3 runs (109 atoms): 45 to 129 s each on one H100.", "rev-vdW-DF2 single point in our DFT code (108 atoms): 54 s on 16 vCPUs (Intel Xeon).", "rev-vdW-DF2 relaxation with a search for a lower electronic state in our DFT code, 3 runs (109 atoms): 104 to 405 s each on 16 vCPUs (AMD EPYC 9755, Intel Xeon 6975P-C).", "r²SCAN+rVV10 spin–orbit single point in our DFT code (108 atoms): 10 s on one H200.", "r²SCAN+rVV10 spin–orbit single point with a search for a lower electronic state in our DFT code, 3 runs (109 atoms): 19 to 43 s each on one H100."]}